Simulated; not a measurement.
{"formula": "Sc8Ga2Si", "space_group": "C2/m", "property": "magnetic ground state among collinear orders", "method": {"name": "r²SCAN", "program": "dft", "known_error": "On metals with no moment on V to Ni or in an f shell in our tests, it told rightly whether a magnet has a net moment or is an antiferromagnet in 4 of 7, gave moments to 7 of 18 that have no magnetic order, and made weak magnets' moments several times too large. Its competing phases and elements may have used any of our builds. Put on one zero, their energies agreed within 0.13 meV per atom in nine of ten, but about one magnetic run in fifty ended in another state."}, "notes": ["The moments are spins alone, and a site's is that within a sphere whose radius is about 0.4 of its atom's shortest bond.", "A label such as Sc1 counts that element's sites, in the structure's order.", "The polarisation is averaged over about 0.1 eV."], "caution": "Some of these results are doubtful; see the notes after them.", "values": {"magnetic_order": "ferromagnetic", "kind_of_order_is_decided_in_this_method": false, "net_moment_μB_per_formula_unit": 2.13, "magnetisation_T": 0.11, "site_moments_μB": {"Sc1": 0.15, "Sc2": 0.12, "Sc3": 0.06, "Sc4": 0.26}, "spin_polarisation_at_fermi_level_percent": 16, "list_of_orders": [{"order": "parallel spins", "energy_meV_per_magnetic_atom": 0}, {"order": "spins opposed in all of the Sc4–Sc4 pairs at 3.06 Å, all of the Sc1–Sc2 pairs at 3.36 Å, none at 4.44 Å and none of the Sc4–Sc4 pairs at 4.61 Å", "energy_meV_per_magnetic_atom": 0.6}, {"order": "parallel spins (0.2 μB on only 1/6 of the Sc)", "energy_meV_per_magnetic_atom": 4.4}]}, "structure": {"cell": {"a": 17.555, "b": 4.61, "c": 6.091, "beta": 106.28}, "sites": [["Sc", "4i", 0.0912, 0, 0.4586], ["Sc", "4i", 0.1563, 0, 0.9896], ["Sc", "4i", 0.283, 0, 0.6771], ["Sc", "4i", 0.4751, 0, 0.2212], ["Ga", "4i", 0.3212, 0, 0.2554], ["Si", "2a", 0, 0, 0]], "relaxed_in": "r²SCAN", "starting_structure": "a calculated one from the Alexandria database"}, "ground_state": {"method": "r²SCAN", "program": "dft", "energy_above_hull_meV_per_atom": 88}, "notes_on_the_results": {"notes": ["By their coarse meshes of k-points, the list's energies can be several meV off.", "The magnetic order is undecided, since the lowest states are too close to rank with confidence. One of them has opposed spins and no net moment, and the values are for another. DFT often gives a metal weak moments that the real one lacks, so this one's may not be real.", "This is the lowest state found from 13 collinear starts. The list's distances and energies, per magnetic atom, are from rougher runs with fewer k-points, on the structure relaxed from parallel spins. With the two compared states relaxed and with the full k-points, the best other state lies 0.1 meV per magnetic atom higher. The list leaves out further states, from +4.5 up. The atoms that count as magnetic here are half of the Sc."]}}